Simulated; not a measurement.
{"formula": "Pd6Pt2Cu", "space_group": "C2/m", "property": "relaxed structure and formation energy", "method": {"name": "r²SCAN", "program": "dft", "known_error": "On alloys and other crystals with few anions or none in our tests, it missed measured formation enthalpies by 0.05 eV per atom and volumes by 1.5% on average. Its competing phases and elements may have used any of our builds. Put on one zero, their energies agreed within 0.13 meV per atom in nine of ten, but about one magnetic run in fifty ended in another state."}, "notes": ["A learned potential took the relaxation's first steps, and DFT finished it. No distortion of lower symmetry was looked for, except any that an order of spins or orbitals brings, so the crystal may be unstable against one.", "The values with spin–orbit coupling rest on a further run, with no atom moved. All the others leave it out.", "The hull is built from a list of measured and predicted phases of these elements, in the same method. Most of those were relaxed by a learned potential and then loosely by DFT, which in a few left the potential's cell as it was.", "In our tests the cohesive energies of 22 transition metals missed by 0.4 eV per atom on average, and a compound carries its elements' errors in proportion.", "The states at the Fermi level are averaged over about 0.1 eV.", "A label such as Pd1 counts that element's sites, in the structure's order.", "The formation energy is relative to fcc Pd (ferromagnetic in r²SCAN, unlike the real metal; the moments lower that metal by about 10 meV per Pd atom), fcc Pt and fcc Cu.", "Our list of phases has no other structure of this formula, so none was compared."], "structure": {"cell": {"a": 7.232, "b": 4.594, "c": 8.102, "beta": 97.93}, "sites": [["Pd", "4i", 0.0016, 0, 0.3271], ["Pd", "4i", 0.3323, 0, 0.8951], ["Pd", "4i", 0.3335, 0, 0.2208], ["Pt", "4i", 0.3319, 0, 0.5574], ["Cu", "2a", 0, 0, 0]], "relaxed_in": "r²SCAN", "before_relaxation": {"source": "a calculated one from the Alexandria database", "space_group": "C2/m", "cell": {"a": 7.32, "b": 4.651, "c": 8.181, "beta": 98.13}, "sites": [["Pd", "4i", 0.0022, 0, 0.3278], ["Pd", "4i", 0.3323, 0, 0.8945], ["Pd", "4i", 0.3341, 0, 0.2216], ["Pt", "4i", 0.3316, 0, 0.5571], ["Cu", "2a", 0, 0, 0]]}}, "values": {"formation_energy_eV_per_atom": 0.015, "energy_above_hull_meV_per_atom": 74, "cohesive_energy_eV_per_atom": 4.41, "band_gap_eV": 0.0, "states_at_fermi_level_per_eV_per_atom": 1.23, "unenhanced_sommerfeld_coefficient_mJ_per_K2_per_mol_of_atoms": 2.91, "density_g_per_cm3": 13.61, "volume_Å3_per_atom": 14.81, "magnetic_order": "none", "formation_energy_with_spin_orbit_eV_per_atom": 0.014, "band_gap_with_spin_orbit_eV": 0.0, "states_at_fermi_level_with_spin_orbit_per_eV_per_atom": 1.21, "dimensions_of_bonding": 3, "is_polar": false, "nearest_neighbours_Å": {"Pd–Pd": 2.64, "Pd–Cu": 2.65, "Pt–Pt": 2.69}, "neighbours": {"Pd1": "1 Cu at 2.65 Å, 5 Pd at 2.66 to 2.81 Å and 4 Pt (3 at 2.70 and 1 at 2.82 Å)", "Pd2": "6 Pd at 2.64 to 2.81 Å, 3 Cu (1 at 2.66 and 2 at 2.68 Å) and 1 Pt at 2.74 Å", "Pd3": "7 Pd at 2.64 to 2.71 Å, 2 Pt at 2.73 and 2.81 Å and 1 Cu at 2.80 Å", "Pt": "3 Pt (2 at 2.69 and 1 at 2.72 Å) and 7 Pd at 2.70 to 2.82 Å", "Cu": "10 Pd at 2.65 to 2.80 Å"}, "lowest_mixture_of_other_formulas": [{"formula": "Pd5Pt2Cu", "space_group": "Immm", "share_of_atoms": 0.889, "formation_energy_eV_per_atom": -0.067, "structure_is_by_analogy": true}, {"formula": "Pd", "share_of_atoms": 0.111}], "energy_above_that_mixture_meV_per_atom": 74}, "notes_on_the_results": {"notes": ["No lower state came from starting with parallel or opposed spins."]}, "run_times": {"relaxation_and_ground_state": ["The learned potential PET-MAD, first guess at the structure, which DFT may not use (9 atoms): 10 s on 4 vCPUs (AMD EPYC).", "r²SCAN single point, 2 runs (9 atoms): 22 s (256 k-points, light settings) and 26 s (72 k-points, spin-polarised) on 4 vCPUs (Intel Xeon).", "r²SCAN single point, 18 runs (9 atoms): from 8 s to 19 s (both of those: 256 k-points, spin-polarised, light settings) on 16 vCPUs, summing to 3.4 min.", "r²SCAN relaxation, 2 runs (9 atoms): 19 s (720 k-points, 4 steps) and 23 s (288 k-points, 5 steps) on 16 vCPUs.", "r²SCAN single point with band energies (9 atoms, 324 k-points, bands at 458 k-points): 48 s on 16 vCPUs (Intel Xeon).", "r²SCAN single point with density of states (9 atoms, 147 k-points, 1,176-point k-mesh for the density of states): 17 s on 16 vCPUs (Intel Xeon).", "r²SCAN+SOC single point with density of states (9 atoms, 147 k-points, 1,176-point k-mesh for the density of states): 44 s on 16 vCPUs (AMD EPYC).", "Together these used 99 vCPU-minutes."]}}